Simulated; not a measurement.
{"formula": "Cs2SrUSe4", "space_group": "P2/m", "property": "electric field gradients and quadrupole couplings", "method": {"name": "r²SCAN+rVV10", "program": "dft", "known_error": "In our tests on 74 crystals, none a known magnet or with a U, 83 quadrupole couplings lay typically 10% from the measured ones, but small ones can be far off, and in four salts with nearly degenerate d orbitals Fe's Mössbauer splittings were mostly 1.6 to 3 times too large."}, "notes": ["The gradients are for atoms at rest. Vzz is the tensor's principal value of largest size. A coupling is the size of eQVzz/h, for the isotope's tabulated quadrupole moment Q (Stone, IAEA, INDC(NDS)-0833, 2021). A site's number counts its element's sites in the structure's order.", "Spin–orbit coupling is left out, which can move the gradients at and beside U. In our tests it moved some heavy elements' by next to nothing, and Bi's in Bi₂Se₃ by over half.", "The gradients are those of the magnetic state, whose order, uneven filling of the orbitals or slight distortion can give a site a gradient or an asymmetry that the structure's symmetry forbids. Where it makes a site's atoms differ, the largest is given. An NQR line leaves out the hyperfine field of that order, which would split it.", "The remaining notes are on the crystal's structure and ground state.", "A partly filled 5f shell has several states in r²SCAN, and a calculation can end in one that is up to 0.1 eV per atom above the lowest, with another gap and another ranking of the magnetic orders.", "The ground state's moments on uranium are the spins alone, without the orbital moments that spin–orbit coupling brings. The real moments on uranium, and their order, may be quite different, or they may vanish.", "r²SCAN puts the filled 5f levels of uranium too high and the empty ones too low, so the real gap may be much wider than r²SCAN's.", "r²SCAN+rVV10 can choose the wrong magnetic order, or give one to a crystal that really has none."], "caution": "Some of these results are doubtful; see the notes after them.", "values": {"sites": {"Cs1": {"Vzz_1e21_V_per_m2": -10.7, "asymmetry": 0.18, "Vzz_axis": "at 42° to its shortest bond (to Se)", "isotope": "133Cs", "quadrupole_coupling_size_MHz": 0.89, "highest_NQR_line_MHz": 0.19}, "Cs2": {"Vzz_1e21_V_per_m2": -14.4, "asymmetry": 0.26, "Vzz_axis": "at 40° to its shortest bond (to Se)", "isotope": "133Cs", "quadrupole_coupling_size_MHz": 1.2, "highest_NQR_line_MHz": 0.255}, "Sr": {"Vzz_1e21_V_per_m2": 2.83, "asymmetry": 0.7, "isotope": "87Sr", "quadrupole_coupling_size_MHz": 20.8, "highest_NQR_line_MHz": 3.33}, "U": {"Vzz_1e21_V_per_m2": null}, "Se1": {"Vzz_1e21_V_per_m2": -2.68, "asymmetry": 0.98}, "Se2": {"Vzz_1e21_V_per_m2": -3.57, "asymmetry": 0.06}}}, "structure": {"cell": {"a": 7.608, "b": 4.398, "c": 8.66, "beta": 106.87}, "sites": [["Cs", "1a", 0, 0, 0], ["Cs", "1e", 0.5, 0.5, 0], ["Sr", "1f", 0, 0.5, 0.5], ["U", "1g", 0.5, 0, 0.5], ["Se", "2m", 0.2581, 0, 0.691], ["Se", "2n", 0.2894, 0.5, 0.3118]], "relaxed_in": "r²SCAN+rVV10", "starting_structure": "a calculated one from the Alexandria database"}, "ground_state": {"method": "r²SCAN+rVV10", "program": "dft", "energy_above_hull_meV_per_atom": 0, "magnetic_order": "antiferromagnetic"}, "notes_on_the_results": {"notes": ["In 10²¹ V/m², Vzz comes out as +8.05 (asymmetry 0.75) at U. That isn't given as a value, since the f shell may be partly filled, and this calculation can't be relied on for which of its orbitals are filled.", "Where the asymmetry is near 1, Vzz's sign and axis say little."]}, "run_times": {"this_property": ["r²SCAN+rVV10 single point with electric field gradients (16 atoms, 72 k-points, spin-polarised): 6.3 min on 16 vCPUs (Intel Xeon)."]}}